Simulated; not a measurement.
{"formula": "HoTaO4", "space_group": "C2/c", "property": "point defect", "of": {"defect": "interstitial Ho"}, "method": {"name": "HSE06 supercell at one k-point, with the atoms held where r²SCAN left them after a search in PBEsol, and corrected for its size, with the 4f electrons of Ho held in the core, as many as Ho³⁺ has", "program": "VASP 6.6.1, with our DFT code for the band gap and the permittivities, and pydefect 0.10.1 for the correction", "known_error": "This sort of defect wasn't checked systematically, but donors' levels deeper than 0.1 eV were 0.3 eV from measured ones on average, and anion vacancies' 0.5 eV; any level at which the 4f shell of Ho gains or loses an electron is missing, and so is any charge that needs one."}, "notes": ["Charges from +3 to −3 were calculated, in a supercell of 60 atoms whose images lie 9.8 Å apart. There, at one mean-value k-point, away from Γ, VASP relaxed 16 defect structures with PBEsol, and then, with r²SCAN, the best at each charge that the defect held. A relaxation stops, often at its first step in the second functional, once it is predicted to gain under 4 meV more in the first or 8 meV in the second, and that gain is counted. One that runs out of steps may have up to 50 meV left. The size correction (after Kumagai and Oba) uses a static permittivity of 13 to 29 by axis.", "Each charge's spin was chosen at a k-point that splits degenerate levels, and in PBEsol unless another came close there, so a higher one may be the true one. Only its likeliest places were calculated, so a lower one may have been missed. Only the nearest neighbours are listed, so longer bonds may be left out.", "The remaining notes are on the crystal's structure and ground state.", "Ho is calculated as trivalent, with its 4f electrons held in the core, so their moment and levels are left out. Its PAW file is pslibrary's, regenerated with an added f projector that was set by agreement with VASP.", "The gap in r²SCAN is usually too narrow, but the 4f levels that are left out, above all Pr's and Tb's, can really lie inside a wide gap, and make the real one narrower still.", "The ground state's values with spin–orbit coupling are our DFT code's without it, plus the changes that VASP finds in r²SCAN, since our DFT code can't add it with our PAW files that hold 4f electrons in the core."], "caution": "Some of these results are doubtful; see the notes after them.", "values": {"host_band_gap_eV": 5.72, "stable_charges": null, "transition_levels": [{"charges": "+3/+2", "above_valence_band_eV": 3.81, "below_conduction_band_eV": 1.91}, {"charges": "+2/+1", "above_valence_band_eV": 4.17, "below_conduction_band_eV": 1.55}, {"charges": "+1/0", "above_valence_band_eV": 4.67, "below_conduction_band_eV": 1.05}, {"charges": "0/-2", "above_valence_band_eV": null, "below_conduction_band_eV": null}, {"charges": "-2/-3", "above_valence_band_eV": 5.44, "below_conduction_band_eV": 0.28}]}, "structure": {"cell": {"a": 6.963, "b": 10.901, "c": 5.048, "beta": 130.83}, "sites": [["Ho", "4e", 0, 0.1312, 0.25], ["Ta", "4e", 0, 0.6026, 0.25], ["O", "8f", 0.1587, 0.2894, 0.6604], ["O", "8f", 0.2442, 0.4687, 0.2133]], "relaxed_in": "r²SCAN", "starting_structure": "a calculated one from the Materials Project"}, "ground_state": {"method": "r²SCAN", "program": "our DFT code", "energy_above_hull_meV_per_atom": 0, "magnetic_order_without_4f_moments": "none"}, "notes_on_the_results": {"notes": ["VASP then ran HSE06 on seven of the defect's structures and on the perfect cell, with the atoms held. Those are the states that were stable in r²SCAN or might become so, and the hybrid hasn't tested any other charge. The valence-band top is the perfect cell's highest level, moved by r²SCAN's step from its k-point to the true top, and the gap of 5.7 eV is HSE06's by our DFT code. These values leave out spin–orbit coupling, which narrows the ground state's gap by 0.04 eV. The 4f electrons of Ho are held in the core, so any band edge, level or trapping that they would bring is left out.", "At a charge of −1 it was run only without spin, between two states that have spin. So a lower state there may have been missed, and the level that skips it isn't settled.", "As the Fermi level rises through the gap, the defect's charge seems to go from +3 to +2, then +1, then 0, then −2, then −3. (+3/+2) lies 3.81 eV above the valence-band top and 1.91 eV below the conduction-band bottom. (+2/+1) lies 4.17 eV above the valence-band top and 1.55 eV below the conduction-band bottom. (+1/0) lies 4.67 eV above the valence-band top and 1.05 eV below the conduction-band bottom. (0/−2) isn't settled, and came out 5.11 eV above the valence-band top and 0.61 eV below the conduction-band bottom. It takes more than one electron at once (negative U), and there the charge −1 lies 0.27 eV higher. (−2/−3) lies 5.44 eV above the valence-band top and 0.28 eV below the conduction-band bottom.", "Counting from the valence-band top, the study from r²SCAN's energies, in the same gap, has (+3/+2) at 3.74 eV; (+2/+1) at 4.12 eV; (+1/0) at 4.74 eV; (0/−1) at 5.09 eV; (−1/−2) at 5.18 eV; (−2/−3) at 5.31 eV.", "At a charge of +3, it has 6 O at 2.14 to 2.25 Å. At a charge of +2, with one unpaired electron and 66% of the atoms' spin on one Ho and two Ta, it has 6 O at 2.18 to 2.31 Å. At a charge of +1, it has 8 O at 2.20 to 2.62 Å. At a charge of 0, with one unpaired electron and 77% of the atoms' spin on three Ta, it has 8 O at 2.25 to 2.66 Å. At a charge of −2, with one unpaired electron and 66% of the atoms' spin on one Ta, it has 6 O at 2.21 to 2.28 Å.", "That near the conduction-band bottom, and at so high a charge, (−2/−3) may not lie in the gap at all, given the error of the correction for the cell's size.", "In the study in r²SCAN, the last electron at a charge of −3 is bound hardly more deeply, if at all, than one that traps itself in the perfect crystal, which gains 0.63 eV with its self-interaction avoided. So it may belong or pass to the host, and that charge may not be stable. In such a compound of Ta, HSE06's gap may be too wide as well as too narrow, and the levels' depths err with it.", "Another form of this crystal is 3 meV per atom lower, so this one may be unstable to a distortion that this supercell can't hold."]}, "run_times": {"this_property": ["Our DFT code, r²SCAN single point (12 atoms, 75 k-points): 6 s on 4 vCPUs (AMD EPYC 9R45).", "Our DFT code, HSE06 single point with band energies (12 atoms, 45 k-points, bands at 4 k-points): 52 s on 16 vCPUs (Intel Xeon).", "Our DFT code, r²SCAN single point with band energies (12 atoms, 147 k-points, bands at 4 k-points): 11 s on 4 vCPUs (Intel Xeon 6975P-C).", "Our DFT code, r²SCAN DFPT Γ-point phonons, permittivity and Born charges with their ground state (12 atoms, 75 k-points, 144-point k-mesh for the field's response in a reduced basis, 672-point k-mesh for the sum of the electric susceptibility): 11 min on 4 vCPUs (Intel Xeon 6975P-C).", "pydefect, finite-size charge corrections, 27 runs: 2 to 3 s each on 4 vCPUs (AMD EPYC), summing to 64 s.", "Its runs, timed or not, include those on the perfect crystal, and the semilocal search for the defect's structures."]}}